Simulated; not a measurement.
{"formula": "TaV2Si6", "space_group": "C222", "property": "relaxed structure and formation energy", "method": {"name": "r²SCAN", "program": "dft", "known_error": "On alloys and other crystals with few anions or none in our tests, it missed measured formation enthalpies by 0.05 eV per atom and volumes by 1.5% on average. Its competing phases and elements may have used any of our builds. Put on one zero, their energies agreed within 0.13 meV per atom in nine of ten, but about one magnetic run in fifty ended in another state."}, "notes": ["A learned potential took the relaxation's first steps, and DFT finished it. No distortion of lower symmetry was looked for, except any that an order of spins or orbitals brings, so the crystal may be unstable against one.", "The values with spin–orbit coupling rest on a further run, with no atom moved. All the others leave it out.", "The hull is built from a list of measured and predicted phases of these elements, in the same method. Most of those were relaxed by a learned potential and then loosely by DFT, which in a few left the potential's cell as it was.", "In our tests the cohesive energies of 22 transition metals missed by 0.4 eV per atom on average, and a compound carries its elements' errors in proportion.", "The states at the Fermi level are averaged over about 0.1 eV.", "A label such as Si1 counts that element's sites, in the structure's order.", "The formation energy is relative to bcc Ta, bcc V and diamond Si.", "Our list of phases has no other structure of this formula, so none was compared."], "structure": {"cell": {"a": 4.649, "b": 7.979, "c": 6.407}, "sites": [["Ta", "2a", 0, 0, 0], ["V", "4k", 0.25, 0.25, 0.6691], ["Si", "4g", 0, 0.3384, 0], ["Si", "8l", 0.2375, 0.4161, 0.34]], "relaxed_in": "r²SCAN", "before_relaxation": {"source": "a calculated one from the Alexandria database", "space_group": "C222", "cell": {"a": 4.681, "b": 8.033, "c": 6.452}, "sites": [["Ta", "2a", 0, 0, 0], ["V", "4k", 0.25, 0.25, 0.6689], ["Si", "4g", 0, 0.338, 0], ["Si", "8l", 0.2386, 0.416, 0.34]]}}, "values": {"formation_energy_eV_per_atom": -0.44, "energy_above_hull_meV_per_atom": 23, "cohesive_energy_eV_per_atom": 5.47, "band_gap_eV": 0.0, "states_at_fermi_level_per_eV_per_atom": 0.48, "unenhanced_sommerfeld_coefficient_mJ_per_K2_per_mol_of_atoms": 1.13, "density_g_per_cm3": 6.31, "volume_Å3_per_atom": 13.2, "magnetic_order": "none", "formation_energy_with_spin_orbit_eV_per_atom": -0.439, "band_gap_with_spin_orbit_eV": 0.0, "states_at_fermi_level_with_spin_orbit_per_eV_per_atom": 0.48, "dimensions_of_bonding": 3, "is_polar": false, "nearest_neighbours_Å": {"Si–Si": 2.45, "V–Si": 2.49, "Ta–Si": 2.59}, "neighbours": {"Ta": "10 Si (4 at 2.59, 4 at 2.66 and 2 at 2.70 Å) and 4 V at 3.13 Å", "V": "10 Si at 2.49 to 2.73 Å, 2 Ta at 3.13 Å and 2 V at 3.18 Å", "Si1": "2 V at 2.52 Å, 5 Si (2 at 2.52, 1 at 2.58 and 2 at 2.72 Å) and 3 Ta (2 at 2.66 and 1 at 2.70 Å)", "Si2": "5 Si at 2.45 to 2.78 Å, 4 V at 2.49 to 2.73 Å and 1 Ta at 2.59 Å"}, "lowest_mixture_of_other_formulas": [{"formula": "VSi2", "space_group": "P6_222", "share_of_atoms": 0.667, "formation_energy_eV_per_atom": -0.464, "structure_is_from": "the Materials Project"}, {"formula": "TaSi2", "space_group": "P6_422", "share_of_atoms": 0.333, "formation_energy_eV_per_atom": -0.46, "structure_is_from": "the Materials Project"}], "energy_above_that_mixture_meV_per_atom": 23}, "notes_on_the_results": {"notes": ["The relaxed crystal is itself among the listed phases, one from Alexandria.", "No lower state came from starting with parallel or opposed spins."]}, "run_times": {"relaxation_and_ground_state": ["The learned potential PET-OMat, first guess at the structure, which DFT may not use (9 atoms): 8 s on 4 vCPUs (Intel Xeon).", "r²SCAN single point, 6 runs (9 atoms): from 6 s (288 k-points, light settings) to 20 s (96 k-points, spin-polarised) on 4 vCPUs, summing to 75 s.", "r²SCAN single point, 5 runs (spin-polarised, light settings): from 8 s (9 atoms, 288 k-points) to 21 s (18 atoms, 144 k-points) on 16 vCPUs, summing to 76 s.", "r²SCAN relaxation (9 atoms, 320 k-points, 6 steps): 7 s on 16 vCPUs (AMD EPYC).", "r²SCAN single point with band energies (9 atoms, 360 k-points, bands at 301 k-points): 31 s on 16 vCPUs (Intel Xeon).", "r²SCAN single point with density of states (9 atoms, 180 k-points, 1,440-point k-mesh for the density of states): 10 s on 16 vCPUs (Intel Xeon).", "r²SCAN+SOC single point with density of states (9 atoms, 180 k-points, 1,440-point k-mesh for the density of states): 21 s on 16 vCPUs (AMD EPYC).", "Together these used 44 vCPU-minutes."]}}